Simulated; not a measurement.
{"material": "CuBi with Sb on 4 of 12 Bi sites", "family": "alloyed compounds of solder joints and wire bonds", "design": {"compound": "CuBi", "pad_additive": "none", "pad_percent": 10, "solder_additive": "Sb", "solder_percent": 30}, "formula": "Cu3Bi2Sb", "started_from": "a measured structure of the plain compound (Clarke et al., Chemistry of Materials, 2017; Crystallography Open Database 4002817)", "space_group_of_that_start": "Pmma", "method": "r²SCAN, at 0 K, with the cell and atoms relaxed and without spin–orbit coupling", "check_against_measurements": {"summary": "For plain compounds the change of volume passed its check against diffraction, where differences between two missed by 1.6 percentage points (root mean square, 106 crystals), or 2.1 for those of Fe and Co (19). So did an additive's effect on it in alloys without Fe or Co, missing by 0.8 in 10 series. The heat was compared with calorimetry on 52 crystals, and on 11 additions, whose effects it missed by 3.7 kJ for each mole of atoms, against a bar of 2.5, and the energy above rivals is unchecked.", "properties": {"change of volume": {"bar": "missed, with an error in an additive's effect of 1.01 percentage points in alloys with Fe or Co, the only ones that missed, against a bar of 1 and 1.7 for predicting no change", "least_change_taken_as_resolved": "2.2 percentage points"}, "heat of reaction": {"bar": "missed, with an error in a change of 11 kJ for each mole of atoms, against a bar of 8 and 27 for predicting no change", "least_change_taken_as_resolved": "11.1 kJ/mol of atoms"}}}, "warnings": "The compound is in the lowest of the ordered structures that were tried, which isn't always the one that is known, and it may form only when hot or under pressure. Most measured compounds of Cu, Ni, Fe and Co give out more heat than is calculated, so a positive heat needn't mean that one doesn't form. The rivals are the elements and a list of binary compounds, calculated in the same way, with no solid solutions or ternary compounds. Phonons aren't tested.", "volume_change_on_forming_from_the_solid_elements_percent": -3.48, "heat_of_formation_kJ_per_mole_of_atoms": 5.9, "energy_above_its_rivals_kJ_per_mole_of_atoms": 5.9, "rivals_lowest_mixture_by_shares_of_the_atoms": {"Cu": 0.5, "Bi": 0.333, "Sb": 0.167}, "largest_move_of_an_atom_on_relaxing_angstrom": 0.32, "largest_strain_of_the_cells_shape_percent": 4.2, "passes_the_test_of_stability": true, "test_of_stability": "On relaxing, no atom moves by over 0.6 Å and the cell's shape strains by at most 12%. The crystal also lies at most 5 kJ for each mole of atoms above its rivals, or, if the compound without additives already lies above its own rivals, at most 5 kJ more than that.", "volume_cubic_angstrom_per_atom": 22.462, "density_g_per_cm3": 8.999, "structure_before_relaxing": {"cell_angstrom": [[6.7447, 0.0, 0.0], [2.6934, 8.5859, 0.0], [1.3356, 3.8127, 9.1471]], "symbols": ["Cu", "Cu", "Cu", "Cu", "Bi", "Sb", "Bi", "Bi", "Cu", "Cu", "Cu", "Cu", "Bi", "Sb", "Bi", "Bi", "Cu", "Cu", "Cu", "Cu", "Sb", "Sb", "Bi", "Bi"], "fractional_positions": [[0.0, 0.0, 0.0], [0.33333, 0.0, 0.83333], [0.36053, 0.9184, 0.11053], [0.9728, 0.0816, 0.2228], [0.2729, 0.6813, 0.0229], [0.7271, 0.3187, 0.9771], [0.58023, 0.2593, 0.33023], [0.7531, 0.7407, 0.0031], [0.33333, 0.0, 0.33333], [0.66667, 0.0, 0.16667], [0.69387, 0.9184, 0.44387], [0.30613, 0.0816, 0.55613], [0.60623, 0.6813, 0.35623], [0.06043, 0.3187, 0.31043], [0.91357, 0.2593, 0.66357], [0.08643, 0.7407, 0.33643], [0.66667, 0.0, 0.66667], [0.0, 0.0, 0.5], [0.0272, 0.9184, 0.7772], [0.63947, 0.0816, 0.88947], [0.93957, 0.6813, 0.68957], [0.39377, 0.3187, 0.64377], [0.2469, 0.2593, 0.9969], [0.41977, 0.7407, 0.66977]]}, "structure_after_relaxing": {"cell_angstrom": [[6.6427, 0.0585, 0.1887], [2.7243, 8.8721, -0.0717], [1.5296, 3.7418, 9.1527]], "symbols": ["Cu", "Cu", "Cu", "Cu", "Bi", "Sb", "Bi", "Bi", "Cu", "Cu", "Cu", "Cu", "Bi", "Sb", "Bi", "Bi", "Cu", "Cu", "Cu", "Cu", "Sb", "Sb", "Bi", "Bi"], "fractional_positions": [[0.01395, -0.00062, 0.01354], [0.34662, -0.0007, 0.84659], [0.3689, 0.93524, 0.1172], [0.99039, 0.07118, 0.23913], [0.26129, 0.69949, 0.01183], [0.7366, 0.2839, 0.98777], [0.55731, 0.2559, 0.30833], [0.73199, 0.74653, -0.02468], [0.34768, -0.00086, 0.3472], [0.68119, -0.00088, 0.1808], [0.702, 0.93263, 0.45231], [0.32208, 0.07058, 0.57338], [0.59687, 0.69952, 0.3436], [0.07001, 0.28441, 0.32106], [0.88908, 0.25835, 0.64179], [0.06505, 0.74702, 0.31285], [0.67904, 0.00216, 0.67927], [0.013, 0.00147, 0.51286], [0.03345, 0.93523, 0.78427], [0.65541, 0.07013, 0.9074], [0.9248, 0.71787, 0.67298], [0.40193, 0.28502, 0.65394], [0.22274, 0.2578, 0.97345], [0.39185, 0.74643, 0.64566]]}, "additives_sites": "One ordered arrangement, the lowest that the learned potential PET-MAD found on relaxing candidates. It also gave the starting volume.", "unused_percentage": "Where the design's additive is \"none\", nothing is added, and the percentage beside it has no effect.", "run_times": ["search of arrangements with the learned potential PET-MAD (24 atoms): 116 s on 16 vCPUs (AMD EPYC).", "r²SCAN relaxation of the cell (24 atoms): 2,528 s on 16 vCPUs (AMD EPYC).", "r²SCAN relaxation of the cell (24 atoms): 1,717 s on 60 vCPUs (AMD EPYC).", "r²SCAN bands in the DFT code (24 atoms): 107 s on 60 vCPUs (AMD EPYC)."]}